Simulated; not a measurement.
{"formula": "ZrCu4Ge2", "space_group": "P4_2/mnm", "property": "electric field gradients and quadrupole couplings", "method": {"name": "r²SCAN", "program": "dft", "known_error": "In our tests on 74 crystals, 83 quadrupole couplings of various elements lay typically 10% from the measured ones, and within 25% four times in five, though small ones can be far off."}, "notes": ["The gradients are for atoms at rest. Vzz is the tensor's principal value of largest size. A coupling is the size of eQVzz/h, for the isotope's tabulated quadrupole moment Q (Stone, IAEA, INDC(NDS)-0833, 2021)."], "caution": "Some of these results are doubtful; see the notes after them.", "values": {"sites": {"Zr": {"Vzz_1e21_V_per_m2": 2.07, "asymmetry": 0.27, "isotope": "91Zr", "quadrupole_coupling_size_MHz": 8.81, "highest_NQR_line_MHz": 2.6}, "Cu": {"Vzz_1e21_V_per_m2": -0.92, "asymmetry": 0.92, "Vzz_axis": "at right angles to c (towards a neighbouring Cu)", "isotope": "63Cu", "quadrupole_coupling_size_MHz": 4.89, "highest_NQR_line_MHz": 2.77}, "Ge": {"Vzz_1e21_V_per_m2": 5.08, "asymmetry": 0.56, "isotope": "73Ge", "quadrupole_coupling_size_MHz": 24.1, "highest_NQR_line_MHz": 3.91}}}, "structure": {"cell": {"a": 7.137, "c": 3.892}, "sites": [["Zr", "2a", 0, 0, 0], ["Cu", "8i", 0.1499, 0.5961, 0], ["Ge", "4f", 0.2882, 0.2882, 0]], "relaxed_in": "r²SCAN", "starting_structure": "a guess, made by putting other elements into another crystal's structure, and relaxing or resizing it with learned potentials"}, "ground_state": {"method": "r²SCAN", "program": "dft", "energy_above_hull_meV_per_atom": 10, "magnetic_order": "none"}, "notes_on_the_results": {"notes": ["By Löwdin's projections, Cu's d orbitals hold 9.73 electrons, and dxy + dx²−y² − (dxz + dyz)/2 − dz² is −0.02, with z along the axis of Vzz. These counts move charge from anions to cations, so they compare only between sites with like neighbours, and to about 0.03 electron. A positive imbalance makes Vzz more positive, but uneven p orbitals, which aren't counted, often outweigh it.", "At Zr and Ge, a coarser mesh of k-points may change the gradient by up to a quarter, or by 0.04 × 10²¹ V/m² where it is small.", "Where the asymmetry is near 1, Vzz's sign and axis say little."]}, "run_times": {"this_property": ["r²SCAN single point with electric field gradients (14 atoms, 980 k-points): 21 s on 16 vCPUs (Intel Xeon).", "r²SCAN single point with electric field gradients (14 atoms, 448 k-points): 58 s on 4 vCPUs (Intel Xeon).", "r²SCAN single point (14 atoms, 448 k-points): 72 s on 4 vCPUs (Intel Xeon).", "Together these used 14 vCPU-minutes."]}}